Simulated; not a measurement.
{"formula": "BaZrN2", "space_group": "P4/nmm", "property": "surface energy and band edges", "of": {"face": "(1 0 1)", "termination": "Ba, with N at 0.57 Å beneath it as cut"}, "method": {"name": "r²SCAN on a slab, with HSE06 for the band edges that are marked so", "program": "dft", "known_error": "In our tests on ten faces, ionisation energies were on average 0.4 eV off in HSE06 and 0.8 in r²SCAN, and up to 1.1 and 1.7 too low (MgO), and seven faces' affinities 0.3 and 0.4 eV off on average, and up to 0.9 and 1.2; the surface energy is untested."}, "notes": ["The cut breaks 10.2 Ba–N (2.96 Å) and 5.1 Zr–N (2.21 Å) bonds per nm², for the two new faces together.", "The slab is bare and stoichiometric. A learned potential (PET-OMat) chose its cut and starting positions, from which r²SCAN relaxed it, with its middle held. A reconstruction may have been missed.", "The remaining notes are on the crystal's structure and ground state.", "The gap in r²SCAN is typically 20 to 30% too narrow, by our tests."], "caution": "The crystal's structure or ground state is in some doubt; see the notes after the results.", "structure": {"origin_choice": 2, "cell": {"a": 4.17, "c": 8.404}, "sites": [["Ba", "2c", 0.25, 0.25, 0.3481], ["Zr", "2c", 0.25, 0.25, 0.9124], ["N", "2a", 0.75, 0.25, 0], ["N", "2c", 0.25, 0.25, 0.6755]], "relaxed_in": "r²SCAN", "starting_structure": "a calculated one from the Materials Project", "slab": {"atoms": 40, "thickness_A": 18.7, "surface_cell": {"a": 4.17, "b": 9.38, "gamma": 90.0}}}, "values": {"surface_energy_J_per_m2": 1.15, "ionisation_energy_eV": 2.66, "electron_affinity_eV": 1.19, "ionisation_energy_hse06_eV": 2.99, "electron_affinity_hse06_eV": 0.93, "gap_at_face_eV": 1.47, "tensile_surface_stress_averaged_over_directions_N_per_m": 1.9, "outer_atoms_move_out_from_slab_middle_A": {"Ba": -0.23}}, "ground_state": {"method": "r²SCAN", "program": "dft", "energy_above_hull_meV_per_atom": 0, "magnetic_order": "none"}, "notes_on_the_results": {"notes": ["The remaining notes are on the crystal's structure and ground state.", "Learned potentials relaxed some other structures of this formula and put them higher, and DFT didn't calculate them, so one may still be lower."]}, "run_times": {"this_property": ["The learned potential PET-OMat, first guess at the structure, which DFT may not use (8 atoms): 11 s on 4 vCPUs (Intel Xeon).", "The learned potential PET-OMat, screening and relaxations of candidate slabs, 3 runs (at most 128 atoms): from 25 s (1 face) to 3.0 min (13 faces) on 16 vCPUs, summing to 3.9 min.", "r²SCAN relaxation in a fixed cell (16 atoms, 16 k-points, cell with vacuum, 4 steps): 11 s on 4 vCPUs (Intel Xeon Platinum 8488C).", "r²SCAN relaxation in a fixed cell, 5 runs (cell with vacuum): from 11 s (24 atoms, 16 k-points, 2 steps) to 30 s (40 atoms, 8 k-points, 7 steps) on 16 vCPUs (AMD EPYC), summing to 99 s.", "r²SCAN single point, 10 runs: from 3 s (8 atoms, 75 k-points) to 27 s (24 atoms, 15 k-points, cell with vacuum) on 4 vCPUs (AMD EPYC), summing to 2.4 min.", "r²SCAN single point, 2 runs (40 atoms, 15 k-points, cell with vacuum): 15 to 16 s each on 16 vCPUs (AMD EPYC).", "r²SCAN single point with band energies, 3 runs (cell with vacuum): from 15 s (24 atoms, 25 k-points, bands at 23 k-points) to 38 s (40 atoms, 15 k-points, bands at 26 k-points) on 16 vCPUs (AMD EPYC), summing to 89 s.", "r²SCAN single point with band energies, 2 runs (8 atoms, bands at 1 k-point): 9 s (75 k-points) and 10 s (128 k-points) on 4 vCPUs (AMD EPYC).", "HSE06 single point with band energies (8 atoms, 128 k-points, bands at 1 k-point): 13 s on 16 vCPUs (AMD EPYC).", "HSE06 single point, 3 runs (cell with vacuum): from 25 s (16 atoms, 9 k-points) to 3.7 min (24 atoms, 6 k-points) on 16 vCPUs (AMD EPYC), summing to 7.2 min.", "Together these used 4.2 vCPU-hours.", "These runs were for 3 cuts of its faces together."]}}